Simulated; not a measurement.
{"material": "amorphous SiO₂/largely crystalline HfO₂ with an oxide layer of 75% Li and 25% Dy", "family": "dipole layers between amorphous silica and largely crystalline hafnia", "design": {"dopant": "Li", "codopant": "Dy", "share": 25}, "added_cations_1e14_per_cm2": {"Dy": 1.81, "Li": 5.44}, "method": "Learned potentials made this structure. NEP89 quenched the two films, and PET-MAD relaxed them, and then, with every mass set to 25 u, melted the middle of the stack at 5000 K, held it at 3200 K for 4.5 ps, cooled it to 1400 K in 9 ps and then to 100 K, and relaxed it. r²SCAN in our DFT code at 500 eV (PAW, Γ point, dipole correction) then relaxed it for up to 12 steps, towards 0.12 eV/Å. Atoms tagged 0 stayed where the potentials put them, and those tagged 2 moved as one body. The undoped stacks' and crystalline oxides' values were calculated beforehand in our DFT code, with the same PAW files. A threshold shift is the vacuum step of a blank, which is the same stack with a layer of HfO₂, less this stack's. The learned potential is poor for open 4f shells, so it melted Y in place of Dy, and only the DFT relaxation tells the two apart. There Dy is trivalent, with its 4f electrons held in the core, so their levels are left out of the gap.", "check_against_measurements": "This method missed its check: for six elements, differences between mean shifts were 0.32 V off, where 0.25 was allowed and predicting no change gives 0.44. That supports a large change's direction, and not its size. The other quantities are unchecked. Measured with Dy alone, in other stacks: about −0.25 V from a 1 nm cap, of which an unknown share reached the interface (Van Elshocht et al., Journal of Vacuum Science and Technology B 27, 209, 2009). No measured shift was compared for Li.", "limits": "There is no silicon channel, gate metal or fixed charge, and the layer was put at the interface by hand. The potentials have no explicit long-range electrostatics. PET-MAD's energies favour large dipoles more than r²SCAN's do, so it probably exaggerates differences between layers. The slab's free faces can set its gap. The melt's height is fixed by an assumed volume for each oxide, which the added thickness mostly repeats.", "note": "This is one small glass. Its step scatters from glass to glass by 0.6 to 1.2 V, depending on the layer, so only the mean of many is a prediction. A state's shares are as our DFT code divides it among the atoms, and another division would give other shares.", "caution": "Some of these results are doubtful; see the notes after them.", "zero_of_the_shifts": "The blank only adds HfO₂ to HfO₂, which should shift nothing, yet its vacuum step lies 0.26 ± 0.05 V from that of the stack with no layer, for an unknown cause. So the zero of these shifts is unsure by about that much, and those from the blank were mostly more negative than the measured ones.", "threshold_shift_of_all_cells_V": {"mean": -0.707, "standard_error": 0.075, "cells": 128, "mean_from_the_stack_with_no_layer": -0.443}, "r2SCAN": {"vacuum_step_hafnia_less_silica_eV": -2.61, "slab_gap_eV": 3.053, "highest_filled_state_shares": {"Si": 0.05, "O": 0.91, "Hf": 0.0, "Li": 0.03, "Dy": 0.0}, "lowest_empty_state_shares": {"Si": 0.0, "O": 0.4, "Hf": 0.6, "Li": 0.0, "Dy": 0.0}, "threshold_shift_V": 0.305, "largest_force_left_eV_per_angstrom": 0.161, "dopants": {"Dy": {"effective_coordination_number": 5.34, "oxygen_bond_angstrom": 2.27, "share_of_its_oxygens_on_Si": 0.83, "share_of_its_oxygens_on_Hf": 0.25}, "Li": {"effective_coordination_number": 2.5, "oxygen_bond_angstrom": 1.904, "share_of_its_oxygens_on_Si": 1.0, "share_of_its_oxygens_on_Hf": 0.07}}, "Si_O_Si_bridges": 39, "oxygens_on_one_Si": 18, "O_O_bonds": 0}, "structure_from_the_learned_potentials": {"cell_angstrom": [10.5, 10.5, 28.0], "elements": "Si O Si Si Si O O Si O O Si O O O O O Si O Si O O O O Si O Si Si O O O O Si O O O Si Si Si O O O Si Si Si Si O Si O O O O O O Si O O Si O O O O O O O O O Si O O Si O O Hf Hf O O O O Hf O Hf O O O O O O O Hf O O O O Hf Hf O O O Hf Hf O O Hf Hf O O O Hf O O O O O O O Hf Hf O Hf O O O O O O O O Hf O Hf O Hf Hf O O Hf O Hf O Hf O Hf Hf O O Li O Li O Dy Li Li O Dy Li O O Li", "tags": "00010100000110000111010101100011010000111011011010101100001101001110101121222121112211121121222212212221221122112221221111221112121121122122111111111111111111", "positions_angstrom": [[4.517, 4.554, 6.254], [3.075, 4.313, 6.947], [4.161, 9.939, 6.271], [5.696, 1.209, 13.046], [8.043, 7.101, 6.337], [4.466, 0.336, 10.179], [4.951, 3.144, 5.597], [3.866, 0.668, 8.752], [1.1, 3.578, 8.614], [8.564, 9.489, 8.702], [5.426, 1.963, 6.614], [8.408, 2.518, 12.434], [9.337, 5.043, 12.213], [9.339, 2.092, 8.342], [1.422, 2.11, 6.507], [8.844, 5.83, 5.74], [1.598, 0.598, 7.087], [4.448, 0.272, 13.368], [1.506, 2.81, 14.033], [6.835, 0.485, 12.114], [9.036, 8.365, 6.398], [4.272, 4.99, 11.685], [6.899, 2.22, 7.18], [8.515, 5.76, 15.357], [2.257, 0.732, 8.566], [4.988, 6.465, 11.268], [8.418, 0.879, 12.353], [7.51, 6.721, 7.834], [4.508, 1.939, 7.968], [8.569, 0.456, 6.445], [8.856, 0.353, 13.891], [7.65, 0.356, 15.024], [5.689, 4.797, 7.361], [3.218, 9.424, 15.188], [2.621, 10.382, 6.052], [6.006, 6.187, 8.133], [9.541, 4.578, 6.456], [8.461, 1.982, 6.961], [3.84, 7.556, 11.121], [5.765, 6.202, 9.773], [9.443, 0.047, 11.482], [9.264, 9.726, 7.235], [4.298, 3.953, 12.918], [2.207, 8.063, 15.245], [1.624, 3.633, 7.061], [0.445, 2.805, 12.795], [9.685, 3.482, 12.072], [5.227, 0.574, 5.799], [5.879, 6.832, 12.614], [0.638, 4.596, 6.196], [0.721, 7.122, 12.444], [5.017, 7.252, 7.412], [7.244, 0.124, 18.782], [2.951, 10.471, 13.892], [9.304, 4.631, 8.089], [4.519, 5.859, 5.263], [5.155, 7.275, 5.786], [0.322, 10.137, 7.28], [9.307, 5.594, 16.799], [2.057, 1.264, 14.32], [6.736, 7.377, 5.402], [5.323, 5.241, 16.92], [4.384, 8.617, 5.364], [4.37, 9.854, 7.91], [6.581, 1.497, 14.446], [9.882, 3.342, 10.513], [9.795, 6.488, 12.81], [8.979, 3.137, 5.939], [2.186, 9.632, 12.767], [10.008, 3.449, 8.974], [2.804, 3.571, 13.421], [8.851, 7.783, 12.508], [3.724, 2.957, 21.217], [2.01, 6.456, 18.61], [8.967, 1.546, 20.732], [3.726, 1.584, 22.691], [1.976, 4.075, 20.915], [0.703, 3.459, 15.256], [0.225, 2.96, 21.212], [7.148, 2.696, 19.054], [5.486, 1.308, 18.641], [8.971, 2.986, 17.264], [5.472, 1.546, 20.731], [3.721, 6.844, 22.662], [2.983, 6.948, 14.45], [7.734, 4.317, 15.312], [5.375, 10.466, 17.077], [1.979, 9.331, 20.903], [3.762, 9.346, 17.481], [8.251, 0.512, 16.523], [7.224, 4.405, 22.736], [3.773, 5.394, 18.954], [3.72, 4.402, 22.737], [0.227, 8.214, 21.183], [5.472, 5.553, 22.301], [8.972, 4.072, 20.92], [7.144, 7.906, 18.976], [3.73, 9.64, 22.721], [8.977, 0.29, 22.309], [0.324, 9.116, 17.273], [5.472, 4.072, 20.925], [0.226, 4.405, 22.73], [7.227, 8.211, 21.187], [3.739, 3.942, 17.519], [0.223, 6.844, 22.655], [5.47, 6.8, 20.709], [3.728, 0.199, 18.973], [9.002, 6.657, 18.553], [5.481, 9.329, 20.906], [1.976, 6.804, 20.705], [0.685, 8.681, 15.135], [2.117, 2.633, 17.217], [7.221, 1.586, 22.692], [0.228, 9.642, 22.721], [0.226, 1.586, 22.682], [8.85, 1.442, 18.564], [3.728, 8.212, 21.185], [7.221, 6.845, 22.664], [5.48, 6.574, 18.555], [0.225, 5.425, 18.784], [2.156, 7.807, 16.913], [0.383, 7.952, 18.934], [8.968, 6.801, 20.706], [7.231, 9.641, 22.726], [2.106, 5.133, 17.059], [7.358, 6.853, 15.235], [10.428, 0.179, 18.459], [1.976, 5.553, 22.294], [5.338, 7.912, 16.987], [7.221, 2.958, 21.218], [0.268, 2.654, 19.033], [7.063, 9.214, 17.223], [8.974, 5.552, 22.296], [8.965, 8.296, 17.217], [3.772, 2.698, 19.12], [5.479, 0.29, 22.31], [1.98, 1.548, 20.73], [0.375, 3.908, 17.228], [8.976, 9.33, 20.904], [1.979, 0.29, 22.307], [9.75, 6.11, 14.397], [1.914, 1.289, 18.645], [7.097, 3.908, 17.241], [3.708, 7.948, 19.019], [7.294, 5.433, 18.564], [7.277, 7.935, 13.457], [5.196, 2.626, 12.49], [2.555, 7.081, 12.406], [5.444, 2.712, 17.117], [0.043, 9.236, 12.962], [3.658, 9.392, 11.15], [6.769, 3.494, 14.002], [6.975, 9.405, 15.092], [5.235, 6.497, 14.797], [8.894, 9.108, 10.343], [1.986, 10.33, 17.219], [5.097, 4.47, 14.211], [6.091, 9.94, 9.256]]}, "structure_after_r2SCAN": {"cell_angstrom": [10.5, 10.5, 28.0], "elements": "Si O Si Si Si O O Si O O Si O O O O O Si O Si O O O O Si O Si Si O O O O Si O O O Si Si Si O O O Si Si Si Si O Si O O O O O O Si O O Si O O O O O O O O O Si O O Si O O Hf Hf O O O O Hf O Hf O O O O O O O Hf O O O O Hf Hf O O O Hf Hf O O Hf Hf O O O Hf O O O O O O O Hf Hf O Hf O O O O O O O O Hf O Hf O Hf Hf O O Hf O Hf O Hf O Hf Hf O O Li O Li O Dy Li Li O Dy Li O O Li", "tags": "00010100000110000111010101100011010000111011011010101100001101001110101121222121112211121121222212212221221122112221221111221112121121122122111111111111111111", "positions_angstrom": [[4.517, 4.554, 6.254], [3.075, 4.313, 6.947], [4.161, 9.939, 6.271], [5.99, 1.656, 13.036], [8.043, 7.101, 6.337], [4.413, 0.49, 10.212], [4.951, 3.144, 5.597], [3.866, 0.668, 8.752], [1.1, 3.578, 8.614], [8.564, 9.489, 8.702], [5.426, 1.963, 6.614], [8.832, 2.995, 12.69], [9.822, 5.461, 11.8], [9.339, 2.092, 8.342], [1.422, 2.11, 6.507], [8.844, 5.83, 5.74], [1.598, 0.598, 7.087], [4.742, 0.732, 13.385], [1.768, 3.196, 13.998], [7.156, 1.023, 12.082], [9.036, 8.365, 6.398], [4.337, 5.371, 11.83], [6.899, 2.22, 7.18], [8.843, 6.198, 15.186], [2.257, 0.732, 8.566], [5.151, 6.723, 11.22], [8.742, 1.361, 12.374], [7.51, 6.721, 7.834], [4.508, 1.939, 7.968], [8.569, 0.456, 6.445], [9.151, 0.713, 13.871], [7.946, 0.787, 14.99], [5.689, 4.797, 7.361], [3.485, 9.835, 15.105], [2.621, 10.382, 6.052], [6.006, 6.187, 8.133], [9.541, 4.578, 6.456], [8.461, 1.982, 6.961], [4.035, 7.821, 11.047], [5.822, 6.234, 9.766], [9.729, 0.521, 11.458], [9.264, 9.726, 7.235], [4.581, 4.347, 13.041], [2.472, 8.474, 15.143], [1.624, 3.633, 7.061], [0.93, 3.38, 12.603], [10.038, 3.879, 11.976], [5.227, 0.574, 5.799], [6.137, 7.144, 12.482], [0.638, 4.596, 6.196], [1.068, 7.567, 12.339], [5.017, 7.252, 7.412], [7.501, 0.616, 18.716], [3.225, 10.883, 13.804], [9.304, 4.631, 8.089], [4.519, 5.859, 5.263], [5.155, 7.275, 5.786], [0.322, 10.137, 7.28], [9.699, 6.14, 16.604], [2.228, 1.613, 14.209], [6.736, 7.377, 5.402], [5.589, 5.717, 16.819], [4.384, 8.617, 5.364], [4.37, 9.854, 7.91], [6.889, 1.94, 14.428], [9.83, 3.322, 10.513], [10.139, 6.881, 12.535], [8.979, 3.137, 5.939], [2.5, 10.008, 12.688], [10.008, 3.449, 8.974], [3.183, 3.938, 13.753], [9.185, 8.167, 12.211], [3.988, 3.428, 21.1], [2.262, 6.917, 18.497], [9.231, 2.017, 20.615], [3.99, 2.056, 22.575], [2.241, 4.546, 20.798], [0.841, 3.78, 15.166], [0.489, 3.431, 21.096], [7.39, 3.183, 18.94], [5.73, 1.787, 18.534], [9.22, 3.499, 17.203], [5.736, 2.017, 20.614], [3.986, 7.316, 22.546], [3.274, 7.345, 14.391], [8.049, 4.77, 15.248], [5.636, 10.929, 17.007], [2.243, 9.803, 20.786], [4.023, 9.809, 17.372], [8.562, 0.991, 16.476], [7.488, 4.876, 22.619], [4.029, 5.863, 18.828], [3.985, 4.874, 22.621], [0.492, 8.686, 21.067], [5.736, 6.024, 22.184], [9.237, 4.543, 20.804], [7.395, 8.378, 18.889], [3.994, 10.112, 22.605], [9.241, 0.761, 22.192], [0.576, 9.59, 17.154], [5.736, 4.544, 20.809], [0.49, 4.876, 22.613], [7.491, 8.682, 21.071], [3.992, 4.412, 17.387], [0.488, 7.316, 22.538], [5.734, 7.271, 20.592], [3.973, 0.674, 18.864], [9.294, 7.116, 18.414], [5.746, 9.8, 20.789], [2.241, 7.276, 20.588], [0.95, 9.092, 15.015], [2.388, 3.086, 17.089], [7.486, 2.058, 22.576], [0.493, 10.114, 22.605], [0.49, 2.057, 22.566], [9.109, 1.922, 18.454], [3.992, 8.683, 21.068], [7.486, 7.316, 22.547], [5.742, 7.044, 18.441], [0.475, 5.892, 18.696], [2.408, 8.255, 16.814], [0.662, 8.431, 18.817], [9.232, 7.272, 20.589], [7.495, 10.113, 22.61], [2.341, 5.589, 16.95], [7.704, 7.301, 15.006], [10.694, 0.663, 18.347], [2.24, 6.024, 22.177], [5.622, 8.371, 16.884], [7.486, 3.43, 21.102], [0.543, 3.131, 18.923], [7.328, 9.691, 17.179], [9.238, 6.024, 22.179], [9.222, 8.769, 17.128], [4.032, 3.183, 19.004], [5.743, 0.762, 22.193], [2.244, 2.019, 20.613], [0.626, 4.365, 17.108], [9.241, 9.801, 20.787], [2.244, 0.762, 22.191], [9.988, 6.389, 14.086], [2.166, 1.752, 18.522], [7.327, 4.371, 17.112], [3.976, 8.417, 18.908], [7.594, 5.926, 18.384], [7.582, 8.141, 13.095], [5.468, 3.069, 12.493], [2.846, 7.188, 12.344], [5.681, 3.169, 16.998], [0.362, 9.64, 12.841], [3.742, 9.596, 11.145], [7.194, 3.925, 13.873], [7.235, 9.863, 15.094], [5.557, 6.981, 14.702], [9.112, 9.518, 10.376], [2.246, 10.785, 17.114], [5.503, 4.918, 14.216], [6.637, 9.753, 8.796]]}, "notes_on_the_results": {"known_limit": "Where our DFT code holds a lanthanide's 4f shell in the core, it uses pslibrary's PAW files with an added f projector. That projector was set by agreement with VASP, so a repeat in VASP isn't wholly independent. "}, "run_times": ["melt and quench of 2 cells with the learned potential PET-MAD, 64 runs (158 atoms): 2,567 to 4,824 s each on 4 vCPUs (AMD EPYC, Intel Xeon).", "r²SCAN relaxation in our DFT code, 128 runs (158 atoms): 110 to 700 s each on 16 vCPUs (AMD EPYC, Intel Xeon).", "HSE06 single point in our DFT code, 4 runs (158 atoms): 462 to 659 s each on 16 vCPUs (AMD EPYC)."]}